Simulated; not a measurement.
{"formula": "Pd5Pt6Ag", "space_group": "Immm", "property": "plasma frequency and Fermi velocity", "method": {"name": "r²SCAN", "program": "The DFT code and BoltzTraP2 26.3.1", "known_error": "In our tests on 28 metals, its plasma frequencies missed the measured ones by 13% in the median and were mostly too high, most of all in the magnets Fe and FeSn, at 1.7 and 2.6 times the measured."}, "notes": ["The sums over the Fermi surface are at 300 K, without spin–orbit coupling. The plasma frequency is Drude's, unscreened. All electrons are taken to have one mean free path λ, which isn't calculated. Correlations that make electrons heavier are left out.", "These are the figures of the magnetic order that is given, and can change much with that order."], "caution": "Some of these results are doubtful; see the notes after them.", "values": {"plasma_frequency_eV": 5.0, "rms_fermi_velocity_1e5_m_per_s": 3.15, "resistivity_times_mean_free_path_1e-16_ohm_m2": 7.43, "lowest_plasma_frequency_eV": 4.68, "highest_plasma_frequency_eV": 5.35, "resistivity_times_mean_free_path_along_best_axis_1e-16_ohm_m2": 6.66, "resistivity_times_mean_free_path_along_worst_axis_1e-16_ohm_m2": 7.94, "spin_polarisation_of_current_percent": 8}, "structure": {"cell": {"a": 3.919, "b": 7.956, "c": 11.727}, "sites": [["Pd", "2a", 0, 0, 0], ["Pd", "4i", 0, 0, 0.3354], ["Pd", "4j", 0.5, 0, 0.1677], ["Pt", "4h", 0, 0.2555, 0.5], ["Pt", "8l", 0, 0.247, 0.1677], ["Ag", "2d", 0.5, 0, 0.5]], "relaxed_in": "r²SCAN", "starting_structure": "a calculated one from the Alexandria database"}, "ground_state": {"method": "r²SCAN", "program": "dft", "energy_above_hull_meV_per_atom": 24, "magnetic_order": "ferromagnetic", "kind_of_order_is_decided_in_this_method": false}, "notes_on_the_results": {"notes": ["The plasma frequency is 5.35 eV along a, 4.94 along c and 4.68 along b, with a root mean square of 5.00.", "The resistivity times λ is 6.66 × 10⁻¹⁶ Ω m² along a, 7.84 along c and 7.94 along b, with a harmonic mean of 7.43.", "The mean plasma frequency is 3.67 eV for the majority spin and 3.40 eV for the minority spin, which add in squares. In these sums the two spins have 0.69 and 0.78 states per eV and atom, with root-mean-square velocities of 3.38 and 2.94 × 10⁵ m/s. With one relaxation time, the current's spin polarisation is 8%, in favour of the majority spin.", "These figures aren't quite converged: between the two densest k-meshes that were used, the lowest, the middle and the highest plasma frequency differ by 0.18, 0.26 and 0.28 eV, and their root mean square by 5%.", "A check of the slopes at some points suggests that the interpolation makes the plasma frequency about 5% too low.", "The remaining notes are on the crystal's structure and ground state.", "The magnetic order is undecided, since the lowest states are too close to rank with confidence. DFT often gives a metal weak moments that the real one lacks, so this one's may not be real."]}, "run_times": {"this_property": ["r²SCAN single point with band energies, 55 runs (12 atoms, 540 k-points, spin-polarised): from 19 s (bands at 76 k-points) to 2.6 min (bands at 362 k-points) on 16 vCPUs, summing to 63 min.", "BoltzTraP2, band interpolation and Boltzmann transport, 4 runs (12 atoms): from 10 s (25 bands, 76 irreducible k-points) to 28 s (26 bands, 1,319 irreducible k-points) on 4 vCPUs (AMD EPYC), summing to 72 s.", "BoltzTraP2, band interpolation and Boltzmann transport, 2 runs (12 atoms, 27 bands): 71 s (3,789 irreducible k-points) and 8.2 min (11,197 irreducible k-points) on 32 vCPUs (Intel Xeon).", "Together these used 22 vCPU-hours."]}}